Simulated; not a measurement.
{"formula": "PbO2", "space_group": "Pbcn", "property": "electric field gradients and quadrupole couplings", "method": {"name": "r²SCAN", "program": "dft", "known_error": "In our tests on 74 crystals, 83 quadrupole couplings of various elements lay typically 10% from the measured ones, and within 25% four times in five, though small ones can be far off."}, "notes": ["The gradients are for atoms at rest. Vzz is the tensor's principal value of largest size. A coupling is the size of eQVzz/h, for the isotope's tabulated quadrupole moment Q (Stone, IAEA, INDC(NDS)-0833, 2021).", "Spin–orbit coupling is left out, which can move the gradients at and beside Pb. In our tests it moved some heavy elements' by next to nothing, and Bi's in Bi₂Se₃ by over half.", "We haven't compared a gradient at Pb with measurement, so the known error doesn't cover it."], "caution": "Some of these results are doubtful; see the notes after them.", "values": {"sites": {"Pb": {"Vzz_1e21_V_per_m2": -6.98, "asymmetry": 0.74}, "O": {"Vzz_1e21_V_per_m2": -11.9, "asymmetry": 0.49, "Vzz_axis": "at 83° to its shortest bond (to Pb)", "isotope": "17O", "quadrupole_coupling_size_MHz": 7.37, "highest_NQR_line_MHz": 2.12}}}, "structure": {"cell": {"a": 5.045, "b": 5.949, "c": 5.478}, "sites": [["Pb", "4c", 0, 0.1791, 0.25], ["O", "8d", 0.2324, 0.0957, 0.5722]], "relaxed_in": "r²SCAN", "starting_structure": "a measured one from the Crystallography Open Database"}, "ground_state": {"method": "r²SCAN", "program": "dft", "energy_above_hull_meV_per_atom": 0, "magnetic_order": "none"}, "notes_on_the_results": {"notes": ["By Löwdin's projections, O's p orbital along the axis of Vzz holds 1.86 electrons, and the two across it 1.55 each on average. These counts move charge from anions to cations, so they compare only between sites with like neighbours, and to about 0.03 electron. They can explain a change of tens of percent in a gradient, but no smaller one.", "At Pb, a coarser mesh of k-points may change the gradient by up to a quarter, or by 0.04 × 10²¹ V/m² where it is small.", "The remaining notes are on the crystal's structure and ground state.", "The ground state's bands, in r²SCAN, touch or overlap only slightly, and that functional can close a real gap."]}, "run_times": {"this_property": ["r²SCAN single point with electric field gradients (12 atoms, 1,152 k-points): 12 s on 16 vCPUs (AMD EPYC).", "r²SCAN single point with electric field gradients (12 atoms, 504 k-points): 15 s on 4 vCPUs (AMD EPYC).", "r²SCAN single point (12 atoms, 504 k-points): 19 s on 4 vCPUs (AMD EPYC).", "Together these used 5.5 vCPU-minutes."]}}